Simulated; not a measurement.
{"formula": "NaBa4Sb3O12", "space_group": "Im-3m", "property": "the electronic and static permittivities, Born charges and optical vibrations at Γ", "method": {"name": "the dielectric response, starting from the crystal as relaxed in r²SCAN0", "program": "our DFT code", "run_in": "r²SCAN0", "as_run": ["Our DFT code calculated the response to a field and the vibrations at Γ by perturbation theory in r²SCAN0, for the relaxed crystal. The force constants come from a coarser k-mesh than usual, and are corrected by the change that r²SCAN shows between the two."], "by_quantity": ["birefringence: r²SCAN0, of the electrons alone, at long wavelengths; in size", "refractive index: r²SCAN0, of the electrons alone, at long wavelengths"], "in_general": "Perturbation theory gives the electronic permittivity and, except in most magnets, the Born charges. Where it can't take the ground state's functional, another stands in. Harmonic vibrations give the ions' part. Against measurements, r²SCAN's electronic permittivity was typically 5% off (HSE06's 2%), at worst 31% high or 66% low, and the top frequency 3%. Across 120 crystals, r²SCAN's static permittivity was typically 4% off below 20, and 21% above. Our DFT code gives the electrons' response and force constants. A repeat uses VASP. Our own scripts take slopes where runs give only forces or Berry phases, impose symmetry and sum rules, find the modes, and apply Gonze and Lee's formulas."}, "notes": ["Our DFT code calculated the response to a field and the vibrations at Γ by perturbation theory in r²SCAN0, for the relaxed crystal. The force constants come from a coarser k-mesh than usual, and are corrected by the change that r²SCAN shows between the two."], "structure": {"cell": {"a": 8.237}, "sites": [["Na", "2a", 0, 0, 0], ["Ba", "8c", 0.25, 0.25, 0.25], ["Sb", "6b", 0, 0.5, 0.5], ["O", "12d", 0.25, 0, 0.5], ["O", "12e", 0.2732, 0, 0]], "relaxed_in": "r²SCAN0", "starting_structure": "a measured one from the Crystallography Open Database"}, "values": {"electronic_permittivity": 3.62, "static_permittivity": 21.4, "refractive_index": 1.901, "birefringence": 0, "lowest_optical_vibration_at_Γ_in_cm⁻¹": 65, "highest_vibration_at_Γ_without_the_longitudinal_shift_in_cm⁻¹": 794, "highest_vibration_at_Γ_with_the_longitudinal_shift_in_cm⁻¹": 819}, "notes_on_the_results": {"notes": ["Electronic permittivity ε∞, with the ions held: 3.62. Well below the gap and above the vibrations, the mean gives a refractive index of 1.901.", "Born charges in e, as means over directions: Na +1.20, Ba +2.72 (principal values +2.35, +2.91 and +2.91), Sb +4.89 (principal values +3.51, +5.58 and +5.58), O1 −2.46 (principal values −3.86, −1.77 and −1.77), O2 −2.00.", "Static permittivity, with the ions free and the cell held: 21.4. Of the 17.8 that the ions add to the mean, 7.57 comes from the vibration at 219 cm⁻¹ (kinetic energy 78% O and 21% Sb), 3.42 from that at 137 cm⁻¹ (55% Ba, 29% Sb and 14% O) and 2.25 from that at 98 cm⁻¹ (87% Ba). The polar vibrations' mean frequency, weighted by what each adds and taken over inverse squares, is 163 cm⁻¹.", "Optical vibrations at Γ, without the longitudinal shift, run from 65 to 794 cm⁻¹, and number 57. The lowest one's kinetic energy is 100% Ba, and the highest one's 84% O and 16% Sb. With the field that a long polar wave brings, the highest frequency in any direction is 819 cm⁻¹."]}, "run_times": {"this_calculation": ["Our DFT code, r²SCAN0 DFPT Γ-point phonons with their ground state (20 atoms, 3×3×3 k-mesh): 10 min on 32 vCPUs (AMD EPYC).", "Our DFT code, r²SCAN DFPT Γ-point phonons with their ground state, 2 runs (20 atoms): 1.7 min (3×3×3 k-mesh) and 6.9 min (4×4×4 k-mesh) on 16 vCPUs.", "Our DFT code, r²SCAN0 single point (20 atoms, 3×3×3 k-mesh): 47 s on 16 vCPUs (Intel Xeon).", "Our DFT code, r²SCAN0 DFPT permittivity and Born charges with their ground state (20 atoms, 3×3×3 k-mesh): 2.1 min on 32 vCPUs (AMD EPYC).", "Together these used 9.0 vCPU-hours."]}}